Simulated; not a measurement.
{"material": "Mo(110) on TiO₂(101) (rutile structure)", "family": "metal films on oxides and halides", "design": {"metal": "Mo(110)", "substrate": "TiO2(101)"}, "interface": "Mo(110) on TiO₂(101) (rutile structure)", "metal_structure": "bcc", "model": "A clean film on a clean face, at 0 K. It is strained to a common cell with at least six of its atoms to a layer, and never to a smaller one or a multiple of that, even where the two lattices match, so it usually meets the face at many different sites. The work of adhesion is the work to part them, or twice the metal's surface energy if that is less. The contact angle follows from it by the Young–Dupré equation.", "method": "r²SCAN+rVV10 with PAW at 450 eV, in the DFT code. The learned potential PET-MAD searched for the face's reconstruction and the film's placing, and DFT relaxed the lowest that it found, with the ceramic's lower half held and the film's outer layers rigid. There is no dipole correction. Each material's crystal and surface energy, and an insulator's band edges, were calculated once beforehand, and aren't among this design's timed runs.", "check_against_measurements": {"summary": "The work of adhesion was compared with published wetting, mostly read at second hand (Harding 1970, Ogino 1973, Li 1992, Gladkikh 2015, and others). Nearly all is of liquid drops, whose works were divided by 0.78, the median ratio of the liquids' measured tensions to the calculated surface energies. On 46 pairs, changes were 0.73 J/m² off, against 0.84 for predicting none, but changes of substrate alone were no better than predicting none, and Fe, Co and Ni on silica came out about 1 J/m² too low. So the least change is supported only for a change of metal. A single contact angle, fitted to all pairs, does better, at 0.60. Pairs that reacted in the laboratory were left out, though some are allowed here, such as Ti on MgO. The angle was not scored, and the height and the barrier are unchecked. Three pairs that were found later, on Y₂O₃ and BaTiO₃, were missed by 0.4 to 0.6 J/m², and leave those figures nearly as they are. Only 16 of the listed crystals were compared, so the rest are unchecked, as are films of Sb, Bi and compounds.", "properties": {"work of adhesion": {"bar": "missed, with an error in a change of 0.73 J/m² where at most 0.45 was allowed, and 73% of signs right where 80% were needed", "least_change_taken_as_resolved": "0.8 J/m²"}}, "failed": {"a work of adhesion's change between two substrates": "an error in a change of 0.68 J/m², against a bar of 0.45 and 0.60 for predicting no change"}}, "known_limit": "The work to part is the strained film's, while the metal's surface energy is the unstrained one. The contact angle, the cap on the work of adhesion and any interface energy therefore mix the two, and may be biased where the strain changes the film's area by over 5%, as it does in this cell. The size of that bias wasn't calculated.", "warnings": ["A barrier below about 1 eV may be no barrier at all, since r²SCAN's Fermi level stops near its own conduction edge, which lies up to 0.8 eV below HSE06's.", "There is no Hubbard U, and no spin unless the metal is a magnet, so electrons that pass to the oxide's cations are poorly described."], "work_of_adhesion_J_per_m2": 2.5, "work_to_part_J_per_m2": 2.5, "work_to_part_before_sides_relax_J_per_m2": 4.4, "work_to_part_by_PET_MAD_J_per_m2": 2.04, "given_back_as_sides_relax_J_per_m2": {"film": 0.25, "ceramic": 1.64}, "contact_angle_degrees": 105, "metal_surface_energy_J_per_m2": 3.37, "ceramic_surface_energy_mean_of_both_faces_J_per_m2": 1.44, "first_layer_above_highest_ceramic_atom_angstrom": 1.46, "first_layer_to_nearest_ceramic_atom": {"Mo–O": {"least_angstrom": 2.07, "mean_angstrom": 2.13, "film_atoms": 10, "film_atoms_near_the_least": 10, "near_means_within_angstrom": 0.35}, "Mo–Ti": {"least_angstrom": 2.74, "mean_angstrom": 2.92, "film_atoms": 10, "film_atoms_near_the_least": 8, "near_means_within_angstrom": 0.35}}, "in_the_top_angstrom_of_a_cell_of_the_bare_face": "2 O and 2 Ti", "area_angstrom2": 75.0, "film_principal_strains": [0.0406, 0.031], "angle_as_laid_between_film_shortest_in_plane_bond_and_face_shortest_repeat_degrees": 35.5, "k_mesh": [6, 2, 1], "electron_barrier_with_HSE06_edges_eV": 0.51, "ceramic_HSE06_gap_on_its_mesh_eV": 3.39, "barrier_range_over_the_middle_atoms_eV": 0.66, "barrier_definition": "The bulk's HSE06 conduction edge, lined up on the electrostatic potential at the slab's middle atoms, less the slab's r²SCAN+rVV10 Fermi level. The range is the span of those atoms' line-ups. That span is between single sites of a thin, relaxed slab, and isn't the mean's error. In 173 test designs the innermost atoms alone moved the mean by at most about 0.25 eV.", "bulk_HSE06_and_r2SCAN_edges_seconds_on_16_CPUs": 7, "structure_relaxed_by_PET_MAD": {"cell_angstrom": [[0.0, 4.583, 0.0], [-16.355, 0.0, 0.0], [0.0, 0.0, 28.259]], "elements": ["O", "O", "O", "O", "O", "O", "Ti", "Ti", "Ti", "Ti", "Ti", "Ti", "O", "O", "O", "O", "O", "O", "O", "O", "O", "O", "O", "O", "Ti", "Ti", "Ti", "Ti", "Ti", "Ti", "O", "O", "O", "O", "O", "O", "O", "O", "O", "O", "O", "O", "Ti", "Ti", "Ti", "Ti", "Ti", "Ti", "O", "O", "O", "O", "O", "O", "O", "O", "O", "O", "O", "O", "Ti", "Ti", "Ti", "Ti", "Ti", "Ti", "O", "O", "O", "O", "O", "O", "Mo", "Mo", "Mo", "Mo", "Mo", "Mo", "Mo", "Mo", "Mo", "Mo", "Mo", "Mo", "Mo", "Mo", "Mo", "Mo", "Mo", "Mo", "Mo", "Mo", "Mo", "Mo", "Mo", "Mo", "Mo", "Mo", "Mo", "Mo", "Mo", "Mo", "Mo", "Mo", "Mo", "Mo", "Mo", "Mo", "Mo", "Mo", "Mo", "Mo"], "positions_angstrom": [[-4.374, 3.26, 5.5], [-9.826, 3.26, 5.5], [-15.277, 3.26, 5.5], [-1.648, 3.615, 5.5], [-7.1, 3.615, 5.5], [-12.551, 3.615, 5.5], [-3.099, 4.341, 6.308], [-8.551, 4.341, 6.308], [-14.002, 4.341, 6.308], [-0.374, 2.534, 6.308], [-5.825, 2.534, 6.308], [-11.277, 2.534, 6.308], [-2.025, 1.386, 6.947], [-7.477, 1.386, 6.947], [-12.928, 1.386, 6.947], [-4.751, 0.906, 6.947], [-10.203, 0.906, 6.947], [-15.654, 0.906, 6.947], [-0.508, 3.21, 7.987], [-5.959, 3.21, 7.987], [-11.411, 3.21, 7.987], [-3.234, 3.666, 7.987], [-8.685, 3.666, 7.987], [-14.137, 3.666, 7.987], [-4.836, 0.157, 8.648], [-10.287, 0.157, 8.648], [-15.739, 0.157, 8.648], [-2.11, 2.135, 8.649], [-7.561, 2.135, 8.649], [-13.013, 2.135, 8.649], [-3.622, 1.395, 9.462], [-9.074, 1.395, 9.462], [-14.526, 1.395, 9.462], [-0.896, 0.897, 9.462], [-6.348, 0.897, 9.462], [-11.8, 0.897, 9.462], [-2.108, 3.194, 10.447], [-7.566, 3.187, 10.461], [-13.025, 3.194, 10.463], [-4.847, 3.684, 10.461], [-10.285, 3.682, 10.446], [-15.744, 3.691, 10.459], [-0.9, 4.59, 11.226], [-6.401, 4.505, 11.179], [-11.771, 4.484, 11.184], [-3.601, 2.405, 11.173], [-9.074, 2.296, 11.221], [-14.57, 2.382, 11.168], [-5.156, 1.313, 11.983], [-10.624, 1.346, 12.006], [-16.055, 1.33, 12.031], [-2.444, 0.948, 12.005], [-7.879, 0.96, 12.025], [-13.334, 0.98, 11.979], [-3.761, 3.217, 12.964], [-9.202, 3.254, 12.916], [-14.651, 3.22, 12.967], [-1.027, 3.623, 12.916], [-6.472, 3.656, 12.966], [-11.939, 3.664, 12.963], [-2.635, 0.01, 13.662], [-8.107, -0.049, 13.702], [-13.568, 0.035, 13.527], [-5.385, 2.258, 13.531], [-10.811, 2.286, 13.662], [-16.286, 2.341, 13.689], [-1.197, 1.171, 14.568], [-6.662, 1.302, 14.752], [-12.153, 1.234, 14.644], [-3.979, 1.073, 14.648], [-9.375, 1.129, 14.57], [-14.838, 0.988, 14.757], [-16.625, 4.491, 16.086], [-18.137, 7.023, 16.168], [-19.972, 4.426, 16.308], [-21.421, 6.866, 16.25], [-23.085, 4.455, 16.286], [-24.796, 6.989, 16.083], [-26.312, 4.454, 16.167], [-28.153, 7.053, 16.305], [-29.611, 4.609, 16.246], [-14.906, 7.015, 16.28], [-14.976, 4.642, 18.351], [-16.583, 6.907, 18.294], [-18.224, 4.596, 18.323], [-19.821, 6.836, 18.368], [-21.516, 4.534, 18.388], [-23.152, 6.831, 18.35], [-24.762, 4.569, 18.295], [-26.402, 6.878, 18.32], [-27.998, 4.639, 18.369], [-29.692, 6.941, 18.385], [-16.59, 4.593, 20.536], [-18.226, 6.884, 20.536], [-19.862, 4.593, 20.536], [-21.497, 6.884, 20.536], [-23.132, 4.593, 20.536], [-24.768, 6.884, 20.536], [-26.404, 4.593, 20.536], [-28.039, 6.884, 20.536], [-29.674, 4.593, 20.536], [-14.955, 6.884, 20.536], [-14.955, 4.593, 22.759], [-16.59, 6.884, 22.759], [-18.226, 4.593, 22.759], [-19.862, 6.884, 22.759], [-21.497, 4.593, 22.759], [-23.132, 6.884, 22.759], [-24.768, 4.593, 22.759], [-26.404, 6.884, 22.759], [-28.039, 4.593, 22.759], [-29.674, 6.884, 22.759]]}, "structure_relaxed_by_DFT": {"cell_angstrom": [[0.0, 4.583, 0.0], [-16.355, 0.0, 0.0], [0.0, 0.0, 28.259]], "elements": ["O", "O", "O", "O", "O", "O", "Ti", "Ti", "Ti", "Ti", "Ti", "Ti", "O", "O", "O", "O", "O", "O", "O", "O", "O", "O", "O", "O", "Ti", "Ti", "Ti", "Ti", "Ti", "Ti", "O", "O", "O", "O", "O", "O", "O", "O", "O", "O", "O", "O", "Ti", "Ti", "Ti", "Ti", "Ti", "Ti", "O", "O", "O", "O", "O", "O", "O", "O", "O", "O", "O", "O", "Ti", "Ti", "Ti", "Ti", "Ti", "Ti", "O", "O", "O", "O", "O", "O", "Mo", "Mo", "Mo", "Mo", "Mo", "Mo", "Mo", "Mo", "Mo", "Mo", "Mo", "Mo", "Mo", "Mo", "Mo", "Mo", "Mo", "Mo", "Mo", "Mo", "Mo", "Mo", "Mo", "Mo", "Mo", "Mo", "Mo", "Mo", "Mo", "Mo", "Mo", "Mo", "Mo", "Mo", "Mo", "Mo", "Mo", "Mo", "Mo", "Mo"], "positions_angstrom": [[-4.374, 3.26, 5.5], [-9.826, 3.26, 5.5], [-15.277, 3.26, 5.5], [-1.648, 3.615, 5.5], [-7.1, 3.615, 5.5], [-12.551, 3.615, 5.5], [-3.099, 4.341, 6.308], [-8.551, 4.341, 6.308], [-14.002, 4.341, 6.308], [-0.374, 2.534, 6.308], [-5.825, 2.534, 6.308], [-11.277, 2.534, 6.308], [-2.025, 1.386, 6.947], [-7.477, 1.386, 6.947], [-12.928, 1.386, 6.947], [-4.751, 0.906, 6.947], [-10.203, 0.906, 6.947], [-15.654, 0.906, 6.947], [-0.508, 3.21, 7.987], [-5.959, 3.21, 7.987], [-11.411, 3.21, 7.987], [-3.234, 3.666, 7.987], [-8.685, 3.666, 7.987], [-14.137, 3.666, 7.987], [-4.836, 0.157, 8.648], [-10.287, 0.157, 8.648], [-15.739, 0.157, 8.648], [-2.11, 2.135, 8.649], [-7.561, 2.135, 8.649], [-13.013, 2.135, 8.649], [-3.622, 1.395, 9.462], [-9.074, 1.395, 9.462], [-14.526, 1.395, 9.462], [-0.896, 0.897, 9.462], [-6.348, 0.897, 9.462], [-11.8, 0.897, 9.462], [-2.107, 3.196, 10.408], [-7.564, 3.181, 10.423], [-13.02, 3.2, 10.428], [-4.843, 3.676, 10.426], [-10.284, 3.679, 10.408], [-15.741, 3.693, 10.422], [-0.938, 4.643, 11.254], [-6.438, 4.453, 11.156], [-11.756, 4.492, 11.18], [-3.591, 2.396, 11.172], [-9.128, 2.224, 11.258], [-14.599, 2.418, 11.158], [-5.15, 1.304, 11.938], [-10.631, 1.344, 12.012], [-16.054, 1.331, 12.014], [-2.455, 0.951, 12.009], [-7.874, 0.959, 12.011], [-13.329, 0.988, 11.938], [-3.754, 3.221, 12.933], [-9.174, 3.285, 12.851], [-14.644, 3.272, 12.935], [-1.001, 3.592, 12.855], [-6.465, 3.603, 12.935], [-11.93, 3.658, 12.933], [-2.564, -0.084, 13.709], [-8.049, -0.075, 13.715], [-13.528, 0.076, 13.492], [-5.348, 2.212, 13.488], [-10.735, 2.394, 13.735], [-16.232, 2.364, 13.71], [-1.163, 1.146, 14.54], [-6.614, 1.254, 14.706], [-12.126, 1.184, 14.643], [-3.949, 1.107, 14.642], [-9.335, 1.148, 14.538], [-14.794, 1.036, 14.707], [-16.675, 4.455, 16.034], [-18.105, 7.034, 16.092], [-20.001, 4.443, 16.26], [-21.405, 6.91, 16.215], [-23.03, 4.466, 16.252], [-24.858, 7.005, 16.033], [-26.284, 4.425, 16.086], [-28.179, 7.018, 16.259], [-29.58, 4.551, 16.213], [-14.854, 6.994, 16.251], [-14.96, 4.622, 18.316], [-16.589, 6.872, 18.256], [-18.214, 4.604, 18.282], [-19.83, 6.841, 18.329], [-21.506, 4.575, 18.346], [-23.137, 6.839, 18.317], [-24.765, 4.59, 18.256], [-26.39, 6.858, 18.282], [-28.007, 4.62, 18.329], [-29.687, 6.886, 18.348], [-16.585, 4.585, 20.468], [-18.221, 6.876, 20.468], [-19.856, 4.585, 20.468], [-21.492, 6.876, 20.468], [-23.127, 4.585, 20.468], [-24.763, 6.876, 20.468], [-26.398, 4.585, 20.468], [-28.034, 6.876, 20.468], [-29.669, 4.585, 20.468], [-14.95, 6.876, 20.468], [-14.95, 4.585, 22.691], [-16.585, 6.876, 22.691], [-18.221, 4.585, 22.691], [-19.856, 6.876, 22.691], [-21.492, 4.585, 22.691], [-23.127, 6.876, 22.691], [-24.763, 4.585, 22.691], [-26.398, 6.876, 22.691], [-28.034, 4.585, 22.691], [-29.669, 6.876, 22.691]]}, "notes_on_the_results": {"warnings": ["The ceramic's top, from which the height is taken, is at its highest O, and 0.32 Å above the bare face's. Of the atoms in its outer 1 Å, 6 of 6 O have risen by 0.15 to 0.32 Å and 4 of 6 Ti have risen by 0.13 to 0.15 Å. The rest have kept their heights within 0.1 Å."]}, "run_times": ["search of a film's placings with PET-MAD (112 atoms): 107 s on 16 vCPUs (AMD EPYC).", "r²SCAN+rVV10 relaxation of a slab, 5 runs (40 to 112 atoms): 67 to 1,138 s each on 16 vCPUs (AMD EPYC, Intel Xeon).", "r²SCAN+rVV10 levels of a slab (112 atoms): 88 s on 16 vCPUs (Intel Xeon)."]}